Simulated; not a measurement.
{"formula": "Fe2(SeO3)3", "space_group": "P6_3/m", "property": "electronic permittivity and Born charges", "method": {"name": "HSE06 perturbation theory, with the ions held, on the structure from r²SCAN+U (U = 2.5 eV on Fe), in its magnetic order", "program": "dft", "known_error": "In our tests of HSE06 on 15 magnetic insulators, beside four in which it gave no value or didn't finish, the electronic permittivity was typically 6% from the measured one, and no crystal's mean error was much over 10%, except in two compounds of Eu, whose values were 20 and 51% too high."}, "notes": ["The indices and the reflectance, at normal incidence, hold well below the gap and above the vibrations, and the polarisability is by Clausius and Mossotti's relation. A single permittivity is a mean over directions, and the single index and the reflectance follow from the mean electronic permittivity. The principal indices are listed lowest first, and the birefringence is their spread.", "Tensors have x along a and y in the plane of a and b, and a Born tensor is that of the atom at its site's listed position, with a row for each direction of the field. An element's sites are numbered in the structure's order.", "The structure's stability wasn't tested in HSE06.", "The remaining notes are on the crystal's structure and ground state.", "In our tests on oxides, the gap in r²SCAN with a U missed measured ones by 0.5 eV on average, and was about as often too wide as too narrow.", "r²SCAN+U can choose the wrong magnetic order, or give one to a crystal that really has none."], "values": {"electronic_permittivity": 3.72, "refractive_index": 1.93, "principal_refractive_indices": [1.888, 1.888, 2.006], "birefringence": 0.118, "reflectance_below_the_gap": 0.1, "electronic_polarisability_Å3_per_formula_unit": 22.8, "electronic_permittivity_tensor": [[3.56, 0, 0], [0, 3.56, 0], [0, 0, 4.02]], "born_charges_e": [{"site": "Fe", "mean": 3.98, "tensor": [[3.76, -0.64, 0], [0.64, 3.76, 0], [0, 0, 4.4]]}, {"site": "Se", "mean": 3.13, "tensor": [[1.69, -0.06, 0], [-0.94, 4.05, 0], [0, 0, 3.67]]}, {"site": "O1", "mean": -2.06, "tensor": [[-1.61, -1.68, 0], [-0.69, -2.65, 0], [0, 0, -1.92]]}, {"site": "O2", "mean": -1.86, "tensor": [[-2.32, 0.16, 1.12], [-0.32, -0.93, 0.42], [1.51, -0.05, -2.34]]}]}, "structure": {"cell": {"a": 7.942, "c": 7.371}, "sites": [["Fe", "4f", "1/3", "2/3", 0.0467], ["Se", "6h", 0.3056, 0.0331, 0.25], ["O", "6h", 0.1203, 0.5221, 0.25], ["O", "12i", 0.1781, 0.7599, 0.5706]], "relaxed_in": "r²SCAN+U (U = 2.5 eV on Fe)", "starting_structure": "a measured one from the Crystallography Open Database"}, "ground_state": {"method": "r²SCAN+U", "program": "dft", "energy_above_hull_meV_per_atom": 0, "magnetic_order": "antiferromagnetic"}, "run_times": {"this_property": ["HSE06 single point (28 atoms, 3×3×3 k-mesh, spin-polarised): 69 s on 16 vCPUs (AMD EPYC).", "HSE06 DFPT permittivity and Born charges with their ground state (28 atoms, 3×3×3 k-mesh, spin-polarised): 23 min on 32 vCPUs (AMD EPYC).", "Together these used 13 vCPU-hours."]}}